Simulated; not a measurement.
{"formula": "Mg5Ga4Bi", "space_group": "P4/mmm", "property": "orbital make-up of the electronic states", "method": {"name": "r²SCAN, with Löwdin's projections of the states", "program": "our DFT code", "known_error": "In our tests on 61 crystals, our DFT code and VASP agreed within 0.05 eV on a centre and 1 point on a share nine times in ten, but another choice of orbitals often changes a share by 10 to 60% of itself, and typically moves a centre by 0.1 eV, or by 0.3 for an early metal's d and 0.7 for a metal's p."}, "notes": ["Our DFT code projects the states on free atoms' orbitals, made orthogonal by Löwdin's method, and our own script averages over energy, so counts and shares are approximate.", "A shell's centre is the mean energy of the middle 80% of its filled states, over all its element's atoms, and its marks are the means around their 10% and 90% points. Its count includes its share of the bonds, so a formally empty shell has one too.", "Energies are from the Fermi level, and states are counted down to −17 eV. A shell may have gaps between its marks, so its centre is a mean and needn't be a level. Weight in a distant band can pull a mark far out, and the centre too.", "Densities of states are of both spins, and are converged to about 5%, except beside narrow peaks and in dips. Those at the Fermi level are averaged over about 0.1 eV, so beside a steep edge they take in its tail.", "The rest of the states lies in shells that aren't named, such as most elements' outer s, or in no orbital, as between the atoms. Most metals' empty p shells aren't projected on, so their neighbours' counts and shares take in part of that weight.", "These states are calculated without spin–orbit coupling, which would split Bi 6p."], "values": {"filled_shells": {"Ga 4s": {"electrons_per_atom": 1.6, "centre_eV": -5.96, "lower_mark_eV": -8.8, "upper_mark_eV": -1.5}, "Ga 4p": {"electrons_per_atom": 2.8, "centre_eV": -3.02, "lower_mark_eV": -7.0, "upper_mark_eV": -0.6}, "Bi 6s": {"electrons_per_atom": 1.9, "centre_eV": -11.08, "lower_mark_eV": -12.8, "upper_mark_eV": -5.6}, "Bi 6p": {"electrons_per_atom": 3.8, "centre_eV": -3.15, "lower_mark_eV": -6.4, "upper_mark_eV": -0.8}}, "states_at_the_fermi_level_per_eV_per_atom": 0.37, "mean_states_per_eV_per_atom_in_ranges_from_the_fermi_level": {"−1.5 to 0 eV": 0.34, "−0.3 to 0 eV": 0.37, "0 to 0.3 eV": 0.35, "0 to 1.5 eV": 0.38}, "shares_at_the_fermi_level_percent": {"Ga 4p": 49, "Bi 6p": 14, "Ga 4s": 12, "Bi 6s": 1, "the rest": 25}, "states_at_the_fermi_level_per_eV_per_atom_of_its_element": {"Ga 4s": 0.11, "Ga 4p": 0.45, "Bi 6s": 0.033, "Bi 6p": 0.5}}, "structure": {"cell": {"a": 3.308, "c": 18.587}, "sites": [["Mg", "1a", 0, 0, 0], ["Mg", "2g", 0, 0, 0.1839], ["Mg", "2g", 0, 0, 0.3699], ["Ga", "2h", 0.5, 0.5, 0.0915], ["Ga", "2h", 0.5, 0.5, 0.2777], ["Bi", "1d", 0.5, 0.5, 0.5]], "relaxed_in": "r²SCAN", "starting_structure": "a calculated one from the Alexandria database"}, "ground_state": {"method": "r²SCAN", "program": "our DFT code", "energy_above_hull_meV_per_atom": 114, "magnetic_order": "none"}, "notes_on_the_results": {"notes": ["Within 1.5 eV of the Fermi level the density of states, per eV and atom and averaged over about 0.1 eV, is highest (0.42) at +0.95 eV. Within 1.5 eV of the Fermi level it is lowest (0.32) at −0.80 eV."]}, "run_times": {"this_property": ["Our DFT code, r²SCAN single point with density of states (10 atoms, 363 k-points, 1,600-point k-mesh for the density of states): 19 s on 16 vCPUs (AMD EPYC)."]}}